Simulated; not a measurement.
{"formula": "Sc2Cu3Zn", "space_group": "P6_3/mmc", "property": "plasma frequency and Fermi velocity", "method": {"name": "r²SCAN", "program": "The DFT code and BoltzTraP2 26.3.1", "known_error": "In our tests on 28 metals, its plasma frequencies missed the measured ones by 13% in the median and were mostly too high, most of all in the magnets Fe and FeSn, at 1.7 and 2.6 times the measured."}, "notes": ["BoltzTraP2 interpolated the bands from 630 irreducible k-points. The sums over the Fermi surface are at 300 K, without spin–orbit coupling. The plasma frequency is Drude's, unscreened. All electrons are taken to have one mean free path λ, which isn't calculated. Correlations that make electrons heavier are left out."], "values": {"plasma_frequency_eV": 4.13, "rms_fermi_velocity_1e5_m_per_s": 4.04, "resistivity_times_mean_free_path_1e-16_ohm_m2": 12.2, "lowest_plasma_frequency_eV": 4.1, "highest_plasma_frequency_eV": 4.15, "resistivity_times_mean_free_path_along_best_axis_1e-16_ohm_m2": 12.2, "resistivity_times_mean_free_path_along_worst_axis_1e-16_ohm_m2": 12.2}, "structure": {"cell": {"a": 5.087, "c": 8.104}, "sites": [["Sc", "4f", "1/3", "2/3", 0.0563], ["Cu", "6h", 0.8306, 0.6612, 0.25], ["Zn", "2a", 0, 0, 0]], "relaxed_in": "r²SCAN", "starting_structure": "a calculated one from the Alexandria database"}, "ground_state": {"method": "r²SCAN", "program": "dft", "energy_above_hull_meV_per_atom": 5, "magnetic_order": "none"}, "notes_on_the_results": {"notes": ["The plasma frequency is 4.15 eV in the ab plane and 4.10 along c, with a root mean square of 4.13. On their own k-mesh, these sums have 0.60 states per eV and atom at the Fermi level."]}, "run_times": {"this_property": ["r²SCAN single point with band energies (12 atoms, 320 k-points, bands at 48 k-points): 21 s on 4 vCPUs (AMD EPYC).", "r²SCAN single point with band energies, 6 runs (12 atoms, 320 k-points): from 11 s (bands at 105 k-points) to 25 s (bands at 320 k-points) on 16 vCPUs (AMD EPYC), summing to 1.8 min.", "BoltzTraP2, band interpolation and Boltzmann transport, 4 runs (12 atoms, 8 bands): from 3 s (48 irreducible k-points) to 8 s (630 irreducible k-points) on 4 vCPUs (AMD EPYC), summing to 20 s.", "Together these used 32 vCPU-minutes."]}}